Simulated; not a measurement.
{"formula": "C6H12N2O7Te", "space_group": "P-1", "property": "relaxed structure and formation energy", "method": {"name": "r²SCAN+rVV10", "program": "dft", "known_error": "On molecular and organic crystals with hydrogen in our tests, none with a Hubbard U, it put 14 formation energies 0.1 eV per atom below their measured enthalpies, and made volumes 5% too small, on average. Its competing phases and elements may have used any of our builds. Put on one zero, their energies agreed within 0.13 meV per atom in nine of ten, but about one magnetic run in fifty ended in another state."}, "notes": ["The values with spin–orbit coupling rest on a further run, with no atom moved. All the others leave it out.", "The hull is built from a list of measured and predicted phases of these elements, in the same method. Most of those were relaxed by a learned potential and then loosely by DFT, which in a few left the potential's cell as it was.", "The formation energy leaves out zero-point energy, which matters with so much hydrogen, and in our tests those of compounds rich in N–H bonds lay 0.06 to 0.19 eV per atom below their measured enthalpies.", "The cohesive energy is relative to free atoms, and not to free molecules.", "An organic compound can lie far above the hull and still keep, since its bonds change only over high barriers.", "The groups are judged by their atoms' distances, and leave out bonds to metals.", "A label such as C1 counts that element's sites, in the structure's order.", "The formation energy is relative to graphite, H₂ molecules, O₂ molecules, N₂ molecules and trigonal Te.", "Our list of phases has no other structure of this formula, so none was compared.", "In a crystal of molecules, the gap in r²SCAN+rVV10 was typically 35 to 45% narrower than by G₀W₀ in our tests."], "structure": {"cell": {"a": 6.999, "b": 7.384, "c": 10.518, "alpha": 70.26, "beta": 79.05, "gamma": 89.94}, "sites": [["C", "2i", 0.0522, 0.2431, 0.3615], ["C", "2i", 0.0602, 0.2734, 0.4841], ["C", "2i", 0.1089, 0.7694, 0.4139], ["C", "2i", 0.2478, 0.354, 0.4963], ["C", "2i", 0.2758, 0.8482, 0.5679], ["C", "2i", 0.2798, 0.8306, 0.4404], ["H", "2i", 0.0547, 0.4402, 0.8779], ["H", "2i", 0.0966, 0.8554, 0.7993], ["H", "2i", 0.1103, 0.7523, 0.3155], ["H", "2i", 0.1399, 0.0245, 0.0723], ["H", "2i", 0.1823, 0.2657, 0.2816], ["H", "2i", 0.1644, 0.3013, 0.7051], ["H", "2i", 0.3569, 0.4776, 0.9252], ["H", "2i", 0.3942, 0.4206, 0.6238], ["H", "2i", 0.3735, 0.548, 0.2139], ["H", "2i", 0.4054, 0.888, 0.5975], ["H", "2i", 0.4134, 0.8632, 0.3631], ["H", "2i", 0.4379, 0.0719, 0.1138], ["O", "2i", 0.0351, 0.6304, 0.154], ["O", "2i", 0.0747, 0.8832, 0.8915], ["O", "2i", 0.2296, 0.5346, 0.9387], ["O", "2i", 0.2633, 0.9579, 0.0727], ["O", "2i", 0.3772, 0.4266, 0.3905], ["O", "2i", 0.433, 0.6213, 0.1172], ["O", "2i", 0.4722, 0.8537, 0.8571], ["N", "2i", 0.1114, 0.8167, 0.6631], ["N", "2i", 0.2726, 0.3477, 0.62], ["Te", "2i", 0.2512, 0.7485, 0.0029]], "relaxed_in": "r²SCAN+rVV10", "before_relaxation": {"source": "a measured one from the Crystallography Open Database", "space_group": "P-1", "cell": {"a": 7.009, "b": 7.575, "c": 10.615, "alpha": 70.94, "beta": 78.75, "gamma": 89.9}, "sites": [["C", "2i", 0.0568, 0.2446, 0.3602], ["C", "2i", 0.0627, 0.2754, 0.4821], ["C", "2i", 0.1059, 0.768, 0.4169], ["C", "2i", 0.2492, 0.3584, 0.4936], ["C", "2i", 0.2694, 0.8502, 0.5689], ["C", "2i", 0.2751, 0.8318, 0.4425], ["H", "2i", 0.033, 0.429, 0.873], ["H", "2i", 0.091, 0.859, 0.8223], ["H", "2i", 0.1055, 0.7541, 0.3312], ["H", "2i", 0.165, 0.002, 0.073], ["H", "2i", 0.1729, 0.2686, 0.2922], ["H", "2i", 0.187, 0.314, 0.683], ["H", "2i", 0.336, 0.497, 0.928], ["H", "2i", 0.372, 0.409, 0.6196], ["H", "2i", 0.381, 0.571, 0.1913], ["H", "2i", 0.3865, 0.8876, 0.5885], ["H", "2i", 0.392, 0.8621, 0.375], ["H", "2i", 0.46, 0.081, 0.117], ["O", "2i", 0.0361, 0.6309, 0.1512], ["O", "2i", 0.0744, 0.8779, 0.8952], ["O", "2i", 0.2332, 0.5448, 0.9344], ["O", "2i", 0.2596, 0.9481, 0.0762], ["O", "2i", 0.3771, 0.4305, 0.3891], ["O", "2i", 0.4298, 0.6232, 0.1141], ["O", "2i", 0.4708, 0.8539, 0.861], ["N", "2i", 0.1053, 0.8173, 0.6645], ["N", "2i", 0.2726, 0.353, 0.616], ["Te", "2i", 0.2502, 0.7483, 0.0031]]}}, "values": {"formation_energy_eV_per_atom": -0.599, "energy_above_hull_meV_per_atom": 204, "cohesive_energy_eV_per_atom": 4.4, "band_gap_eV": 3.41, "gap_is_direct": true, "least_direct_gap_eV": 3.41, "density_g_per_cm3": 2.33, "volume_Å3_per_atom": 8.95, "magnetic_order": "none", "formation_energy_with_spin_orbit_eV_per_atom": -0.597, "band_gap_with_spin_orbit_eV": 3.41, "least_direct_gap_with_spin_orbit_eV": 3.41, "covalent_groups_of_non_metals_per_formula_unit": {"C6H6N2O": 1, "H6TeO6": 1}, "dimensions_of_bonding": 0, "is_polar": false, "nearest_neighbours_Å": {"H–O": 0.98, "H–N": 1.01, "C–H": 1.08, "C–O": 1.25, "C–N": 1.33, "C–C": 1.39, "O–Te": 1.91}, "neighbours": {"C1 and C5": "1 H at 1.08 to 1.09 Å, 1 N at 1.33 to 1.34 Å and 1 C at 1.39 Å (N–C–C 122°)", "C2": "3 C (2 at 1.39 and 1 at 1.49 Å)", "C3 and C6": "1 H at 1.08 Å and 2 C at 1.39 Å (C–C–C 119°)", "C4": "1 O at 1.25 Å, 1 N at 1.33 Å and 1 C at 1.49 Å", "H1, H4, H7 and H12": "1 O at 0.99 Å, facing 1 O at 1.68 to 1.73 Å (O–H···O 168 to 173°)", "H2": "1 O at 1.04 Å, facing 1 N at 1.54 Å (O–H···N 175°)", "H3, H5, H10 and H11": "1 C at 1.08 to 1.09 Å", "H6": "1 N at 1.01 Å, facing 1 O at 2.03 Å (N–H···O 148°)", "H8": "1 N at 1.02 Å, facing 1 O at 1.91 Å (N–H···O 173°)", "H9": "1 O at 0.98 Å, facing 1 O at 1.77 Å (O–H···O 154°)", "O1, O2, O3, O4, O6 and O7": "1 H at 0.98 to 1.04 Å and 1 Te at 1.91 to 1.94 Å", "O5": "1 C at 1.25 Å", "N1": "2 C at 1.33 and 1.34 Å (119° apart)", "N2": "2 H at 1.01 and 1.02 Å (119° apart) and 1 C at 1.33 Å", "Te": "6 O (2 at 1.91, 3 at 1.93 and 1 at 1.94 Å) [TeO₆ octahedron, angles 87 to 93°]"}, "lowest_mixture_of_other_formulas": [{"formula": "NH4HCO3", "space_group": "Pccn", "share_of_atoms": 0.714, "formation_energy_eV_per_atom": -0.965, "structure_is_from": "the Materials Project"}, {"formula": "C", "share_of_atoms": 0.143}, {"formula": "H2O", "space_group": "R-3", "share_of_atoms": 0.107, "formation_energy_eV_per_atom": -1.067, "structure_is_from": "the Materials Project"}, {"formula": "Te", "share_of_atoms": 0.036}], "energy_above_that_mixture_meV_per_atom": 204}, "measured": ["Measured at 120 K: a = 7.009 Å, b = 7.575 Å, c = 10.615 Å, α = 70.94°, β = 78.75° and γ = 89.90° (Acta Crystallographica E, 2018; COD 2242657). The relaxed volume is 3.9% smaller. In the measured cell, the relaxed fractional coordinates put every atom but H within 0.08 Å of its measured place, and every H within 0.25 Å. A measured place of H is often rough, above all where it was found with X-rays, which hardly see H and put it too near the atom that it is bonded to.", "Measured: volume 9.31 Å³/atom (120 K, diffraction)."], "notes_on_the_results": {"notes": ["DFT reaches this structure both by itself and after a learned potential has taken the relaxation's first steps. No distortion of lower symmetry was looked for, except any that an order of spins or orbitals brings, so the crystal may be unstable against one.", "The strongest bonds, judged by their lengths, form separate C₆H₆ON₂ and H₆TeO₆ groups, and the shortest contact between those is H–N at 1.54 Å. Between atoms other than H it is O–N at 2.58 Å.", "The relaxed crystal is itself among the listed phases, and the Materials Project or the COD lists a sample in its space group.", "No moments survive from a start with parallel spins.", "The band gap is direct, at the zone-boundary point k = (0, 0.5, 0.5). The conduction bands are as low at the zone-boundary point k = (0, 0.5, 0), to within 0.01 eV. Here k is in the reciprocal axes of the conventional cell."]}, "run_times": {"relaxation_and_ground_state": ["The learned potential PET-MAD, first guess at the structure, which DFT may not use (56 atoms): 40 s on 4 vCPUs (AMD EPYC).", "r²SCAN+rVV10 single point, 3 runs (56 atoms): from 8 s (18 k-points) to 11 s (24 k-points, spin-polarised) on 16 vCPUs (AMD EPYC), summing to 29 s.", "r²SCAN+rVV10 relaxation, 4 runs (56 atoms): from 12 s (18 k-points, 9 steps) to 36 s (24 k-points, 13 steps) on 16 vCPUs (AMD EPYC), summing to 86 s.", "r²SCAN+rVV10 single point with band energies, 3 runs (56 atoms, 24 k-points): from 15 s (bands at 45 k-points) to 25 s (bands at 106 k-points) on 16 vCPUs, summing to 57 s.", "r²SCAN+rVV10+SOC single point with band energies (56 atoms, 18 k-points, bands at 14 k-points): 21 s on 16 vCPUs (AMD EPYC).", "Together these used 54 vCPU-minutes."]}}